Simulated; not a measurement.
{"formula": "CuNb3O8", "space_group": "P2_1/c", "property": "the band gap as a Kohn–Sham gap plus an explicit derivative discontinuity", "method": {"name": "the GLLB-SC potential, starting from the crystal as relaxed in r²SCAN", "program": "GPAW 26.7.0", "run_in": "GLLB-SC", "in_general": "Kuisma and colleagues' potential (2010) models exact exchange, and jumps when an electron is added. It runs self-consistently on the ground state's structure, in any antiferromagnetic order, without spin–orbit coupling. Against measured gaps (Tran and Blaha's list, 2017), at measured cells, ours err by 0.35 eV without bias for 29 common s–p semiconductors. They average 0.8 eV too high for 19 wide-gap insulators, and 0.9 too low for four copper(I) compounds. GPAW gives the levels and the discontinuity, and our own scripts find the band edges. Any check in JDFTx uses pseudopotentials from an atomic solver of our own, since it can't read GPAW's files."}, "structure": {"cell": {"a": 7.523, "b": 5.047, "c": 15.314, "beta": 107.35}, "sites": [["Cu", "4e", 0.2409, 0.244, 0.0801], ["Nb", "4e", 0.0164, 0.7448, 0.1645], ["Nb", "4e", 0.2478, 0.7494, 0.4242], ["Nb", "4e", 0.4911, 0.2378, 0.3324], ["O", "4e", 0.0032, 0.0692, 0.0987], ["O", "4e", 0.0849, 0.581, 0.7844], ["O", "4e", 0.1475, 0.0734, 0.4527], ["O", "4e", 0.2349, 0.6025, 0.1549], ["O", "4e", 0.2782, 0.0781, 0.8452], ["O", "4e", 0.3507, 0.6028, 0.5387], ["O", "4e", 0.416, 0.0724, 0.2182], ["O", "4e", 0.4585, 0.5737, 0.8995]], "relaxed_in": "r²SCAN", "starting_structure": "a calculated one from the Materials Project"}, "values": {"band_gap_in_GLLB-SC_in_eV": 2.17, "excess_of_the_least_direct_gap_over_the_band_gap_in_GLLB-SC_in_eV": 0.08}, "notes_on_the_results": {"notes": ["Band gap in GLLB-SC, by GPAW, on the structure that r²SCAN gave: 2.17 eV, indirect, from the zone-boundary point k = (0.5, 0.5, −0.5) to a point near k = (0, 0.25, 0). The least direct gap is 2.25 eV, at a point near k = (0.04, 0.37, 0). Here k is in the reciprocal axes of the conventional cell.", "The Kohn–Sham levels lie 1.72 eV apart, and the derivative discontinuity raises the empty ones by 0.45 eV.", "Band gap in r²SCAN itself, by our DFT code in the ground state: 0.85 eV, indirect, from the zone-boundary point k = (0.5, 0.5, −0.5) to a point near k = (0, 0.26, 0)."]}, "run_times": {"this_calculation": ["GPAW, GLLB-SC ground state and band-edge search (48 atoms, 36 k-points): 2.5 h on 32 vCPUs (Intel Xeon)."]}}